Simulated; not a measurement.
{"formula": "RbRhUSe3", "space_group": "Cmcm", "property": "electric field gradients and quadrupole couplings", "method": {"name": "r²SCAN+rVV10", "program": "dft", "known_error": "In our tests on 74 crystals, none a known magnet or with a U, 83 quadrupole couplings lay typically 10% from the measured ones, but small ones can be far off, and in four salts with nearly degenerate d orbitals Fe's Mössbauer splittings were mostly 1.6 to 3 times too large."}, "notes": ["The gradients are for atoms at rest. Vzz is the tensor's principal value of largest size. A coupling is the size of eQVzz/h, for the isotope's tabulated quadrupole moment Q (Stone, IAEA, INDC(NDS)-0833, 2021). A site's number counts its element's sites in the structure's order.", "Spin–orbit coupling is left out, which can move the gradients at and beside U. In our tests it moved some heavy elements' by next to nothing, and Bi's in Bi₂Se₃ by over half.", "The gradients are those of the magnetic state, whose order, uneven filling of the orbitals or slight distortion can give a site a gradient or an asymmetry that the structure's symmetry forbids. Where it makes a site's atoms differ, the largest is given. An NQR line leaves out the hyperfine field of that order, which would split it.", "The remaining notes are on the crystal's structure and ground state.", "A partly filled 5f shell has several states in r²SCAN, and a calculation can end in one that is up to 0.1 eV per atom above the lowest, with another gap and another ranking of the magnetic orders.", "The ground state's moments on uranium are the spins alone, without the orbital moments that spin–orbit coupling brings. The real moments on uranium, and their order, may be quite different, or they may vanish.", "r²SCAN puts the filled 5f levels of uranium too high and the empty ones too low, which can close a gap.", "r²SCAN+rVV10 can give a metal moments that are too large, or that the real one lacks, and can choose the wrong order."], "caution": "Some of these results are doubtful; see the notes after them.", "structure": {"cell": {"a": 3.823, "b": 15.72, "c": 10.404}, "sites": [["Rb", "4c", 0, 0.2544, 0.25], ["Rh", "4c", 0, 0.5293, 0.25], ["U", "4a", 0, 0, 0], ["Se", "4c", 0, 0.933, 0.25], ["Se", "8f", 0, 0.3727, 0.5569]], "relaxed_in": "r²SCAN+rVV10", "starting_structure": "a calculated one from the Alexandria database"}, "values": {"sites": {"Rb": {"Vzz_1e21_V_per_m2": 3.3, "asymmetry": 0.33, "Vzz_axis": "along a", "isotope": "87Rb", "quadrupole_coupling_size_MHz": 10.7, "highest_NQR_line_MHz": 5.43}, "Rh": {"Vzz_1e21_V_per_m2": -10.3, "asymmetry": 0.62}, "U": {"Vzz_1e21_V_per_m2": null}, "Se1": {"Vzz_1e21_V_per_m2": 18.4, "asymmetry": 0.74}, "Se2": {"Vzz_1e21_V_per_m2": 12.5, "asymmetry": 0.25}}}, "ground_state": {"method": "r²SCAN+rVV10", "program": "dft", "energy_above_hull_meV_per_atom": 39, "magnetic_order": "antiferromagnetic", "kind_of_order_is_decided_in_this_method": false}, "notes_on_the_results": {"notes": ["In 10²¹ V/m², Vzz comes out as −15.2 (asymmetry 0.84) at U. That isn't given as a value, since the f shell may be partly filled, and this calculation can't be relied on for which of its orbitals are filled.", "At Rh, Se1 and Se2, a coarser mesh of k-points may change the gradient by up to a quarter, or by 0.04 × 10²¹ V/m² where it is small.", "Where the asymmetry is near 1, Vzz's sign and axis say little.", "The remaining notes are on the crystal's structure and ground state.", "The magnetic order is undecided, since the lowest states are too close to rank with confidence."]}, "run_times": {"this_property": ["r²SCAN+rVV10 single point with electric field gradients, 2 runs (24 atoms, spin-polarised): 3.7 min (168 k-points) and 6.0 min (312 k-points) on 16 vCPUs."]}}